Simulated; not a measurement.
{"formula": "C8H16Au2N8Zn", "space_group": "C2/m", "property": "band gap under pressure", "method": {"name": "r²SCAN+rVV10, from cells of slightly less and more volume with the shape and atoms relaxed, at 0 K", "program": "dft", "known_error": "In our tests of r²SCAN on nine mostly stiff crystals without moments, the gap's dE/d ln V was on average 1.0 eV from the measured one and its dE/dP 7 meV per GPa, though a soft crystal's error per GPa can be many times that."}, "notes": ["Its molecules, chains or layers are only weakly bound to one another, so the modulus, and any slope per GPa, is rough.", "The slopes leave out spin–orbit coupling, which can change them.", "The remaining notes are on the crystal's structure and ground state.", "The gap in r²SCAN+rVV10 is typically 20 to 30% too narrow, by our tests.", "With spin–orbit coupling a gap in r²SCAN+rVV10 is usually too narrow, so it needn't be nearer the real one than the gap without."], "structure": {"cell": {"a": 10.383, "b": 13.021, "c": 6.194, "beta": 121.41}, "sites": [["Zn", "2a", 0, 0, 0], ["Au", "2b", 0, 0.5, 0], ["Au", "2d", 0, 0.5, 0.5], ["C", "4h", 0, 0.3479, 0.5], ["C", "4i", 0.2842, 0, 0.8949], ["C", "8j", 0.0847, 0.2156, 0.0929], ["N", "4h", 0, 0.2587, 0.5], ["N", "4i", 0.1615, 0, 0.8541], ["N", "8j", 0.1234, 0.1226, 0.2502], ["H", "8j", 0.0913, 0.1328, 0.3788], ["H", "8j", 0.119, 0.2859, 0.206], ["H", "8j", 0.1433, 0.2122, -0.0107], ["H", "8j", 0.2368, 0.1114, 0.3484]], "relaxed_in": "r²SCAN+rVV10", "starting_structure": "a measured one from the Crystallography Open Database"}, "values": {"gap_slope_with_pressure_meV_per_GPa": -314, "gap_slope_with_log_volume_eV": 4.04, "least_direct_gap_slope_with_log_volume_eV": 4.04, "hydrostatic_bulk_modulus_GPa": 12.9}, "ground_state": {"method": "r²SCAN+rVV10", "program": "dft", "energy_above_hull_meV_per_atom": 156, "band_gap_eV": 2.09, "band_gap_with_spin_orbit_eV": 1.92, "magnetic_order": "none"}, "notes_on_the_results": {"notes": ["With 2% less and more volume (steps of 0.02 in ln V), and the shape and atoms relaxed, the pressure changes by +0.28 and −0.23 GPa, which is a bulk modulus of 12.9 GPa. Each 1% of volume changes a by 0.02%, b by 0.23% and c by 0.32%, and the angles too.", "The r²SCAN+rVV10 gap changes by −80 meV when squeezed and by +81 meV when stretched, so dE/d ln V is 4.04 eV and dE/dP is −313.7 meV per GPa.", "The gap stays direct, so the least direct gap has nearly the same slope.", "The remaining notes are on the crystal's structure and ground state.", "Its volume ends 7% smaller than in the measured structure from which it began. The calculation leaves out thermal and zero-point expansion."]}, "run_times": {"this_property": ["r²SCAN+rVV10 relaxation in a fixed cell, 9 runs (35 atoms, 120 k-points): from 11 s (1 step) to 41 s (6 steps) on 16 vCPUs (AMD EPYC), summing to 3.7 min.", "r²SCAN+rVV10 single point with band energies, 3 runs (35 atoms, 24 k-points, bands at 48 k-points): 8 to 12 s each on 16 vCPUs (AMD EPYC), summing to 28 s.", "Together these used 66 vCPU-minutes."]}}